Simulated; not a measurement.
{"formula": "Gd(SO4)Cl", "space_group": "P2_1/c", "property": "infrared spectrum", "method": {"name": "r²SCAN, from the harmonic vibrations at Γ and the Born charges, with those charges from Berry phases, and with the electronic permittivity in HSE06", "program": "dft", "known_error": "In our tests of r²SCAN on 200 measured infrared and Raman lines of 41 crystals, half of the frequencies were within 1.6% and nine in ten within 7%, soft ones worst, but no intensity was compared with a measurement; none of those tests was on a magnet."}, "notes": ["In our tests HSE06's electronic permittivity was 5% below the measured one in MnO, and 7 to 25% below PBEsol+U's in four oxides.", "By symmetry, the optical modes are 21Ag + 21Bg, seen in Raman spectra alone; and 20Au + 19Bu, seen in infrared spectra alone.", "Only a few kinds of bond are examined in naming a mode's motion, so it may also stretch others.", "The lines are at their harmonic, transverse frequencies. Stability away from Γ wasn't calculated. Intensities are areas, averaged over directions and for a mole of the formula as it's written. A relative one has the largest as 100, and is null where symmetry forbids the line. Brackets give the direction of the field that is absorbed. Only the main shares of the kinetic energy are given.", "The remaining notes are on the crystal's structure and ground state.", "The gap in r²SCAN is typically 20 to 30% too narrow, by our tests.", "r²SCAN can choose the wrong magnetic order, or give one to a crystal that really has none."], "caution": "Some of these results are doubtful; see the notes after them.", "values": {"infrared_active_lines": 39, "strongest_line_cm-1": 1243, "its_intensity_km_per_mol": 1367, "total_intensity_km_per_mol": 5281, "highest_polar_longitudinal_frequency_cm-1": 1330, "lines": [{"frequency_cm-1": 61, "symmetry": "Au (∥ b)", "relative_intensity": 3, "raman_active": false, "kinetic_energy": "Gd 49%, Cl 33%"}, {"frequency_cm-1": 61, "symmetry": "Ag", "relative_intensity": null, "raman_active": true, "kinetic_energy": "Gd 64%, Cl 15%"}, {"frequency_cm-1": 65, "symmetry": "Bg", "relative_intensity": null, "raman_active": true, "kinetic_energy": "Gd 79%"}, {"frequency_cm-1": 78, "symmetry": "Au (∥ b)", "relative_intensity": 0, "raman_active": false, "kinetic_energy": "Cl 49%, O 28%, Gd 19%"}, {"frequency_cm-1": 80, "symmetry": "Ag", "relative_intensity": null, "raman_active": true, "kinetic_energy": "Gd 60%, Cl 25%"}, {"frequency_cm-1": 82, "symmetry": "Bg", "relative_intensity": null, "raman_active": true, "kinetic_energy": "Gd 76%"}, {"frequency_cm-1": 87, "symmetry": "Ag", "relative_intensity": null, "raman_active": true, "kinetic_energy": "Cl 65%, Gd 26%"}, {"frequency_cm-1": 94, "symmetry": "Bu (⊥ b)", "relative_intensity": 2, "raman_active": false, "kinetic_energy": "Gd 84%"}, {"frequency_cm-1": 98, "symmetry": "Bg", "relative_intensity": null, "raman_active": true, "kinetic_energy": "O 60%, Gd 29%"}, {"frequency_cm-1": 105, "symmetry": "Bu (⊥ b)", "relative_intensity": 6, "raman_active": false, "kinetic_energy": "Cl 54%, O 29%"}, {"frequency_cm-1": 113, "symmetry": "Au (∥ b)", "relative_intensity": 0, "raman_active": false, "kinetic_energy": "Gd 70%"}, {"frequency_cm-1": 115, "symmetry": "Bg", "relative_intensity": null, "raman_active": true, "kinetic_energy": "O 59%, Gd 19%, Cl 16%"}, {"frequency_cm-1": 115, "symmetry": "Ag", "relative_intensity": null, "raman_active": true, "kinetic_energy": "Gd 53%, O 24%, Cl 22%"}, {"frequency_cm-1": 116, "symmetry": "Au (∥ b)", "relative_intensity": 3, "raman_active": false, "kinetic_energy": "O 48%, Gd 25%, Cl 24%"}, {"frequency_cm-1": 124, "symmetry": "Bu (⊥ b)", "relative_intensity": 0, "raman_active": false, "kinetic_energy": "O 72%, Cl 20%", "motion": "turns SO₄ groups"}, {"frequency_cm-1": 126, "symmetry": "Bg", "relative_intensity": null, "raman_active": true, "kinetic_energy": "O 50%, Gd 42%"}, {"frequency_cm-1": 128, "symmetry": "Ag", "relative_intensity": null, "raman_active": true, "kinetic_energy": "O 70%, Gd 22%", "motion": "turns SO₄ groups"}, {"frequency_cm-1": 132, "symmetry": "Au (∥ b)", "relative_intensity": 0, "raman_active": false, "kinetic_energy": "Cl 52%, O 39%"}, {"frequency_cm-1": 139, "symmetry": "Bu (⊥ b)", "relative_intensity": 9, "raman_active": false, "kinetic_energy": "O 63%, Gd 26%"}, {"frequency_cm-1": 148, "symmetry": "Bg", "relative_intensity": null, "raman_active": true, "kinetic_energy": "Cl 51%, O 44%"}, {"frequency_cm-1": 161, "symmetry": "Ag", "relative_intensity": null, "raman_active": true, "kinetic_energy": "O 45%, Cl 24%, Gd 19%"}, {"frequency_cm-1": 164, "symmetry": "Bu (⊥ b)", "relative_intensity": 7, "raman_active": false, "kinetic_energy": "O 51%, Cl 26%, Gd 17%"}, {"frequency_cm-1": 173, "symmetry": "Au (∥ b)", "relative_intensity": 3, "raman_active": false, "kinetic_energy": "O 42%, Gd 33%, Cl 19%"}, {"frequency_cm-1": 175, "symmetry": "Bu (⊥ b)", "relative_intensity": 11, "raman_active": false, "kinetic_energy": "O 43%, Cl 32%, Gd 21%"}, {"frequency_cm-1": 177, "symmetry": "Ag", "relative_intensity": null, "raman_active": true, "kinetic_energy": "Cl 61%, O 25%"}, {"frequency_cm-1": 180, "symmetry": "Bg", "relative_intensity": null, "raman_active": true, "kinetic_energy": "O 49%, Cl 31%"}, {"frequency_cm-1": 181, "symmetry": "Au (∥ b)", "relative_intensity": 8, "raman_active": false, "kinetic_energy": "O 63%, S 19%, Gd 18%", "motion": "shifts SO₄ groups"}, {"frequency_cm-1": 190, "symmetry": "Bu (⊥ b)", "relative_intensity": 6, "raman_active": false, "kinetic_energy": "Cl 71%"}, {"frequency_cm-1": 191, "symmetry": "Au (∥ b)", "relative_intensity": 8, "raman_active": false, "kinetic_energy": "O 76%"}, {"frequency_cm-1": 196, "symmetry": "Ag", "relative_intensity": null, "raman_active": true, "kinetic_energy": "O 73%, Gd 16%", "motion": "turns SO₄ groups"}, {"frequency_cm-1": 197, "symmetry": "Bg", "relative_intensity": null, "raman_active": true, "kinetic_energy": "O 57%, S 21%", "motion": "shifts SO₄ groups"}, {"frequency_cm-1": 197, "symmetry": "Au (∥ b)", "relative_intensity": 0, "raman_active": false, "kinetic_energy": "Cl 64%, O 27%"}, {"frequency_cm-1": 200, "symmetry": "Bg", "relative_intensity": null, "raman_active": true, "kinetic_energy": "O 52%, Cl 27%"}, {"frequency_cm-1": 208, "symmetry": "Ag", "relative_intensity": null, "raman_active": true, "kinetic_energy": "O 68%, S 24%", "motion": "shifts SO₄ groups"}, {"frequency_cm-1": 217, "symmetry": "Au (∥ b)", "relative_intensity": 1, "raman_active": false, "kinetic_energy": "O 76%"}, {"frequency_cm-1": 219, "symmetry": "Bg", "relative_intensity": null, "raman_active": true, "kinetic_energy": "Cl 80%"}, {"frequency_cm-1": 223, "symmetry": "Bu (⊥ b)", "relative_intensity": 1, "raman_active": false, "kinetic_energy": "O 81%"}, {"frequency_cm-1": 226, "symmetry": "Ag", "relative_intensity": null, "raman_active": true, "kinetic_energy": "Cl 49%, O 29%, Gd 16%"}, {"frequency_cm-1": 232, "symmetry": "Bg", "relative_intensity": null, "raman_active": true, "kinetic_energy": "O 42%, Cl 35%, S 15%"}, {"frequency_cm-1": 234, "symmetry": "Ag", "relative_intensity": null, "raman_active": true, "kinetic_energy": "O 72%, S 15%", "motion": "stretches Gd–O"}, {"frequency_cm-1": 238, "symmetry": "Bg", "relative_intensity": null, "raman_active": true, "kinetic_energy": "O 55%, Cl 36%"}, {"frequency_cm-1": 248, "symmetry": "Bu (⊥ b)", "relative_intensity": 0, "raman_active": false, "kinetic_energy": "O 67%, S 18%", "motion": "shifts SO₄ groups"}, {"frequency_cm-1": 255, "symmetry": "Ag", "relative_intensity": null, "raman_active": true, "kinetic_energy": "O 71%, Cl 23%", "motion": "turns SO₄ groups"}, {"frequency_cm-1": 261, "symmetry": "Bu (⊥ b)", "relative_intensity": 0, "raman_active": false, "kinetic_energy": "Cl 53%, O 37%"}, {"frequency_cm-1": 268, "symmetry": "Au (∥ b)", "relative_intensity": 0, "raman_active": false, "kinetic_energy": "O 67%, Cl 30%", "motion": "turns SO₄ groups"}, {"frequency_cm-1": 410, "symmetry": "Bu (⊥ b)", "relative_intensity": 0, "raman_active": false, "kinetic_energy": "O 99%", "motion": "bends SO₄ groups"}, {"frequency_cm-1": 420, "symmetry": "Au (∥ b)", "relative_intensity": 0, "raman_active": false, "kinetic_energy": "O 99%", "motion": "bends SO₄ groups"}, {"frequency_cm-1": 425, "symmetry": "Ag", "relative_intensity": null, "raman_active": true, "kinetic_energy": "O 98%", "motion": "bends SO₄ groups"}, {"frequency_cm-1": 437, "symmetry": "Bg", "relative_intensity": null, "raman_active": true, "kinetic_energy": "O 99%", "motion": "bends SO₄ groups"}, {"frequency_cm-1": 462, "symmetry": "Au (∥ b)", "relative_intensity": 0, "raman_active": false, "kinetic_energy": "O 98%", "motion": "bends SO₄ groups"}, {"frequency_cm-1": 463, "symmetry": "Ag", "relative_intensity": null, "raman_active": true, "kinetic_energy": "O 97%", "motion": "bends SO₄ groups"}, {"frequency_cm-1": 470, "symmetry": "Bu (⊥ b)", "relative_intensity": 0, "raman_active": false, "kinetic_energy": "O 99%", "motion": "bends SO₄ groups"}, {"frequency_cm-1": 483, "symmetry": "Bg", "relative_intensity": null, "raman_active": true, "kinetic_energy": "O 99%", "motion": "bends SO₄ groups"}, {"frequency_cm-1": 584, "symmetry": "Bu (⊥ b)", "relative_intensity": 4, "raman_active": false, "kinetic_energy": "O 73%, S 27%", "motion": "bends SO₄ groups"}, {"frequency_cm-1": 588, "symmetry": "Ag", "relative_intensity": null, "raman_active": true, "kinetic_energy": "O 75%, S 24%", "motion": "bends SO₄ groups"}, {"frequency_cm-1": 598, "symmetry": "Au (∥ b)", "relative_intensity": 0, "raman_active": false, "kinetic_energy": "O 72%, S 27%", "motion": "bends SO₄ groups"}, {"frequency_cm-1": 603, "symmetry": "Bg", "relative_intensity": null, "raman_active": true, "kinetic_energy": "O 73%, S 26%", "motion": "bends SO₄ groups"}, {"frequency_cm-1": 604, "symmetry": "Au (∥ b)", "relative_intensity": 0, "raman_active": false, "kinetic_energy": "O 74%, S 26%", "motion": "bends SO₄ groups"}, {"frequency_cm-1": 605, "symmetry": "Bu (⊥ b)", "relative_intensity": 5, "raman_active": false, "kinetic_energy": "O 73%, S 27%", "motion": "bends SO₄ groups"}, {"frequency_cm-1": 609, "symmetry": "Bg", "relative_intensity": null, "raman_active": true, "kinetic_energy": "O 76%, S 23%", "motion": "bends SO₄ groups"}, {"frequency_cm-1": 612, "symmetry": "Ag", "relative_intensity": null, "raman_active": true, "kinetic_energy": "O 77%, S 23%", "motion": "bends SO₄ groups"}, {"frequency_cm-1": 642, "symmetry": "Au (∥ b)", "relative_intensity": 9, "raman_active": false, "kinetic_energy": "O 70%, S 29%", "motion": "bends SO₄ groups"}, {"frequency_cm-1": 642, "symmetry": "Ag", "relative_intensity": null, "raman_active": true, "kinetic_energy": "O 73%, S 27%", "motion": "bends SO₄ groups"}, {"frequency_cm-1": 646, "symmetry": "Bg", "relative_intensity": null, "raman_active": true, "kinetic_energy": "O 73%, S 27%", "motion": "bends SO₄ groups"}, {"frequency_cm-1": 653, "symmetry": "Bu (⊥ b)", "relative_intensity": 0, "raman_active": false, "kinetic_energy": "O 75%, S 25%", "motion": "bends SO₄ groups"}, {"frequency_cm-1": 984, "symmetry": "Bu (⊥ b)", "relative_intensity": 54, "raman_active": false, "kinetic_energy": "O 69%, S 31%", "motion": "stretches S–O"}, {"frequency_cm-1": 990, "symmetry": "Bg", "relative_intensity": null, "raman_active": true, "kinetic_energy": "O 77%, S 23%", "motion": "stretches S–O"}, {"frequency_cm-1": 993, "symmetry": "Ag", "relative_intensity": null, "raman_active": true, "kinetic_energy": "O 68%, S 32%", "motion": "stretches S–O antisymmetrically"}, {"frequency_cm-1": 994, "symmetry": "Au (∥ b)", "relative_intensity": 12, "raman_active": false, "kinetic_energy": "O 78%, S 21%", "motion": "stretches S–O"}, {"frequency_cm-1": 1060, "symmetry": "Bu (⊥ b)", "relative_intensity": 26, "raman_active": false, "kinetic_energy": "O 87%", "motion": "stretches S–O"}, {"frequency_cm-1": 1065, "symmetry": "Ag", "relative_intensity": null, "raman_active": true, "kinetic_energy": "O 86%", "motion": "stretches S–O"}, {"frequency_cm-1": 1075, "symmetry": "Au (∥ b)", "relative_intensity": 3, "raman_active": false, "kinetic_energy": "O 77%, S 23%", "motion": "stretches S–O"}, {"frequency_cm-1": 1078, "symmetry": "Bg", "relative_intensity": null, "raman_active": true, "kinetic_energy": "O 78%, S 22%", "motion": "stretches S–O"}, {"frequency_cm-1": 1149, "symmetry": "Ag", "relative_intensity": null, "raman_active": true, "kinetic_energy": "O 60%, S 40%", "motion": "stretches S–O antisymmetrically"}, {"frequency_cm-1": 1161, "symmetry": "Bu (⊥ b)", "relative_intensity": 6, "raman_active": false, "kinetic_energy": "O 58%, S 42%", "motion": "stretches S–O antisymmetrically"}, {"frequency_cm-1": 1162, "symmetry": "Au (∥ b)", "relative_intensity": 85, "raman_active": false, "kinetic_energy": "O 59%, S 41%", "motion": "stretches S–O antisymmetrically"}, {"frequency_cm-1": 1163, "symmetry": "Bg", "relative_intensity": null, "raman_active": true, "kinetic_energy": "O 59%, S 41%", "motion": "stretches S–O antisymmetrically"}, {"frequency_cm-1": 1183, "symmetry": "Au (∥ b)", "relative_intensity": 10, "raman_active": false, "kinetic_energy": "O 59%, S 41%", "motion": "stretches S–O antisymmetrically"}, {"frequency_cm-1": 1193, "symmetry": "Ag", "relative_intensity": null, "raman_active": true, "kinetic_energy": "O 56%, S 44%", "motion": "stretches S–O antisymmetrically"}, {"frequency_cm-1": 1207, "symmetry": "Bg", "relative_intensity": null, "raman_active": true, "kinetic_energy": "O 58%, S 42%", "motion": "stretches S–O antisymmetrically"}, {"frequency_cm-1": 1243, "symmetry": "Bu (⊥ b)", "relative_intensity": 100, "raman_active": false, "kinetic_energy": "O 58%, S 42%", "motion": "stretches S–O antisymmetrically"}]}, "structure": {"cell": {"a": 9.469, "b": 6.579, "c": 6.811, "beta": 104.99}, "sites": [["Gd", "4e", 0.2363, 0.0967, 0.1737], ["S", "4e", 0.3571, 0.5597, 0.2089], ["Cl", "4e", 0.0302, 0.1367, 0.8058], ["O", "4e", 0.2796, 0.0721, 0.5323], ["O", "4e", 0.281, 0.7458, 0.6961], ["O", "4e", 0.3462, 0.0579, 0.889], ["O", "4e", 0.4919, 0.0896, 0.2972]], "relaxed_in": "r²SCAN", "starting_structure": "a calculated one from the Materials Project"}, "ground_state": {"method": "r²SCAN", "program": "dft", "energy_above_hull_meV_per_atom": 0, "magnetic_order": "antiferromagnetic", "kind_of_order_is_decided_in_this_method": false}, "notes_on_the_results": {"notes": ["The second strongest line, at 1162 cm⁻¹, is 85% as strong as the strongest, so a small error could make them change places.", "The Born charges, as means over directions and each element's atoms, are 4.31 for Gd, 4.21 for S, −1.25 for Cl and −1.82 for O. A line's dipole needn't follow from the mean Born charges, since their principal values run from −1.88 to −0.54 for Cl and from −3.52 to −0.88 for O.", "The remaining notes are on the crystal's structure and ground state.", "The magnetic order is undecided, since the lowest states are too close to rank with confidence.", "The gap depends on the order: in r²SCAN and on the same k-points, another state, with a net moment of 3.5 μB per formula unit, has a gap that is 0.05 eV narrower."]}, "run_times": {"this_property": ["r²SCAN finite-difference Γ-point phonons with their ground state (28 atoms, 24 k-points, spin-polarised): 20 min on 16 vCPUs (AMD EPYC).", "r²SCAN single point with Berry-phase polarisation, 43 runs (28 atoms, 48 k-points, spin-polarised): 23 to 43 s each on 16 vCPUs (AMD EPYC), summing to 27 min.", "HSE06 single point (28 atoms, 8 k-points, spin-polarised): 41 s on 16 vCPUs (AMD EPYC).", "HSE06 DFPT permittivity and Born charges with their ground state (28 atoms, 8 k-points, further k-points of its own for the field's response, spin-polarised): 7.8 min on 32 vCPUs (AMD EPYC).", "Together these used 17 vCPU-hours."]}}